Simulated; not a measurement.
{"title": "Selective deposition: Ni(dmap)₂ [bis(1-dimethylamino-2-propoxo)nickel] on a layer of the inhibitor SiMe₃(NMe₂) [(dimethylamino)trimethylsilane] on amorphous SiO₂ with 4.1 OH per nm²", "layer": {"each_molecule_binds_by": "SiMe₃(NMe₂) + H* → SiC₃H₉* + C₂H₇N", "molecules_in_the_full_cell": 4, "molecules_per_nm2": 2.8, "note": "The layer is taken as given here, whether or not it would form and last at a process's temperature."}, "notation": "A star marks what is bound to the surface, and an inhibitor's group is written as its formula in square brackets.", "series": [{"series": "Selective deposition: Ni(dmap)₂ [bis(1-dimethylamino-2-propoxo)nickel] on a layer of SiMe₃(NMe₂) [(dimethylamino)trimethylsilane] on each surface", "what_changes": "the surface"}, {"series": "Selective deposition: each precursor on a layer of SiMe₃(NMe₂) [(dimethylamino)trimethylsilane] on amorphous SiO₂ with 4.1 OH per nm²", "what_changes": "the precursor"}, {"series": "Selective deposition: Ni(dmap)₂ [bis(1-dimethylamino-2-propoxo)nickel] on a layer of each inhibitor on amorphous SiO₂ with 4.1 OH per nm²", "what_changes": "the inhibitor"}], "method": {"slab": "The slab was cut from a glass that the learned potential PET-MAD-S 1.6 quenched from the melt, and that r²SCAN+rVV10 relaxed to zero stress. Its lower part is held, and the cut bonds there are capped with H or OH. That potential chose which silanols to condense, and annealed the top, and r²SCAN+rVV10 then chose among several forms. Learned potentials proposed the layer's packing. For this record DFT relaxed all but the 34 held atoms of the slab's 149 (Si₃₃C₁₂H₄₄O₆₀), in a periodic cell of 12.05 by 12.04 Å at 91° (1.45 nm²) that is 30 Å high. Those atoms and that height are the full layer's.", "dft": "Plane-wave PAW DFT, with a cutoff of 540 eV (around which the plane waves fade out), the Γ point alone, Gaussian smearing of 0.01 eV and a dipole correction. Each gas is one molecule in a box, at the same cutoff. Structures were converged on r²SCAN+rVV10's own forces, to 0.05 eV/Å, or at worst 0.1, unless a doubt says otherwise, by our optimiser, in which a learned potential only chooses the next point. Each energy is then a single point with a search for lower electronic states, magnetic ones included. The values in HSE06-D3(BJ), optB88-vdW, rev-vdW-DF2 and ωB97M-V are such single points on r²SCAN+rVV10's structures, and not those methods' own minima or saddles.", "search": "The structures were proposed by the potential PET-MAD (PET-MAD-S 1.6, learned from r²SCAN without spin), with D3(BJ) added. For binding, the whole precursor was dropped on the layer from up to 30 starts, and the lowest were briefly annealed with the layer. A reaction's own start counts as bound too, unless the potential's way in to it has a hump that would hinder it. A lower start behind such a hump is noted, or listed as a reaction if it binds by over 1.8 eV. Each search's energies count from the lowest, in DFT, of a few forms of the layer alone, among them any lower one that it had itself made. These reactions were searched, unless a note says otherwise: the sort that is fastest on the clean face and up to two others, at the roomiest places that the layer leaves, and the likeliest of a few sorts of attack on the inhibitor. For each, the precursor was lowered into the layer from up to 30 starts, held with its bonds half made, and annealed. The lowest structures were climbed to saddles, or scanned along those bonds. Where the top was low, the precursor was also drawn back out by stages, to look for a higher point on its way in. DFT then converged the best path's top and its products, but didn't follow the path between them. A saddle has a negative curvature in DFT along the reacting bonds, and may have soft unstable motions besides. Where none was reached, the top is a structure that springs held, without the springs' energy, which can lie above or below the true saddle. Where the way in has a top too, the values are for the one whose free energy at 500 K is estimated to be higher, and each rate takes whichever is higher by its own method and temperature. A second learned potential also annealed some of the best structures, and its structure is used where DFT found that clearly lower. A lower pose or path, or another reaction altogether, may exist.", "warnings": "The optimiser's points go through the program's interface for dynamics, which can warn of a trajectory's energy whenever the search jumps to an unrelated structure. A real change of electronic state at a given structure shows against its single point, and is then listed as a doubt.", "states": "All of these are r²SCAN+rVV10's, unless a key names another method. An atom's number is its place in the cell, and a bonded neighbour is any atom within about 1.3 times the sum of the covalent radii, which at a saddle can be a mere contact. Energies count from the surface before the step, with any arriving gas far away. Atoms' moments are Hirshfeld's. A slab's gap and edges are those of the whole thin slab at its k-points, surface states and underside included, so they aren't the material's own. The dipole is the whole cell's, and is positive where its positive end is on top. The room above a site is the mean distance to the inhibitors' nearest heavy atom from points 1.5, 3 and 4.5 Å above it, each counted up to 6 Å. Positions are those of the precursor and the atoms that hold it, with the vacuum along +z.", "rates": "Rates are by transition-state theory, from each named method's energies on r²SCAN+rVV10's structures, with a value for each temperature. The spread is the range of the methods' logarithms. rev-vdW-DF2 and optB88-vdW are close kin, so their agreement shows little. Gases are ideal, with their translation, rigid rotation, symmetry number and spin. Estimated vibrations come from a rule of ours, which turns a gas's rigid motions into soft vibrations and is fitted to calculated ones, so their prefactors are only typical ones. On 919 calculated states, most of them outside that fit, it misses the free energy's thermal part by 12% on average (about 13-fold in a rate at 280 °C), and by far more with bulky ligands, so it's shifted to match a like calculated state where there is one. For a bulky precursor that is bonded or reacting on an insulator's layer, that shift instead comes from fits of ours to how tightly its structure is held, made on about 4,000 calculated states. With each face left out in turn, they miss those states' thermal part by 5% on average (about threefold in a rate at 250 °C). They're less sure in the most crowded states, and at a top that is no saddle. Every site is taken to cover 0.2 nm², to match the calculated one, to ignore its neighbours and to trap each molecule that strikes it while it's empty. Desorption follows from that by detailed balance. “At once” marks a constant over kT/h, about 10¹³ s⁻¹, where this theory fails and no spread is given. A reaction's rate is how fast an unreacted site is converted for good, if that were its only reaction. A product can fall back until its by-product leaves, or until a further step uses it up, which is assumed to take a second. Only the time that a site spends unreacted is counted, so a rate can exceed that step's. The rate includes the wait for a molecule, so it can't exceed the collisions, and methods that all reach that limit may still differ on the barrier. Tunnelling, other conformers and a weakly bound molecule's free gliding are left out, so the spread isn't the whole error. These are single steps on an ideal face, and not rates of growth."}, "known_errors": ["This method's transition states missed our check against measurements: r²SCAN+rVV10 put 18 of 19, mostly of small molecules on silicon and metals, lower against the gas than experiments do, and was off by 0.38 eV on average (76% of their mean size, or 3.7 decades in a rate at 250 °C), and rev-vdW-DF2 by 0.30 eV (59%). A second check judged r²SCAN+rVV10's mean errors by pass marks that we fixed beforehand. Its measurements are mostly of small molecules, and its desorptions mostly of weakly bound ones, near 200 K. The 55 free-energy barriers to desorption from metals were 22% off, mostly too high, which passes, but is no better than guessing one value for all (rev-vdW-DF2 was 30% off, mostly too low, and misses). Without Au and Ag r²SCAN+rVV10's error is 32%, which would miss. The 31 on bare oxides and graphite were 18% off, which passes (rev-vdW-DF2 was 29% off, and misses). The 20 prefactors of desorption were 1.5 decades off, mostly too high, which only just passes, but is no better than guessing one value for all. The 16 free-energy barriers to a first reaction on metals were 26% off, mostly too low, which misses (rev-vdW-DF2 was 26% off, mostly too low, and misses). The 14 free-energy barriers to a layer's decomposition on metals were 51% off, mostly too high, which misses, and is no better than guessing one value for all (rev-vdW-DF2 was 50% off, and misses). The worst was four times too high, in a perfect layer that left its fragments no free site, and 3 more layers gave no value. The 10 chances that a precursor reacts at a collision were 4.2 decades off, too high in 8, which misses, and is no better than guessing one value for all (rev-vdW-DF2 was 4.0 decades off, too high in 8, and misses). About half of those references are our estimates from the dose that saturates a face, whereas the calculation is for its best site. The 12 chances that H₂ or CH₄ reacts at a collision with a metal were 1.6 decades off, too high in 12, which passes (rev-vdW-DF2 was 1.0 decades off, too high in 10, and passes). The 43 full layers' densities were 27% off, which misses. On metals the outcome was right for 42 of 43 molecules that react on heating, and 18 of 27 that leave whole, which misses. Another 5 of its slowest cases hadn't ended. No rate was checked for a precursor of Mo, Ru or Hf, on a native oxide, or for any precursor on a layer.", "The layer is one packing in a small periodic cell, on an ideal slab, and a missing molecule repeats in every cell. A real layer has a range of gaps, and boundaries and dirt, and can spread aside to make room. A co-reactant can also change it, as by hydrolysing a silane's remaining ligands. So these numbers don't say whether a real film grows. No barrier in a layer has been checked against a measurement.", "Forty cases on layers were searched again, from another seed and with twice the effort. In r²SCAN+rVV10, 76 bound states moved by 0.06 eV on average (5% of the binding), and three were lower by 0.2 to 0.9 eV. 126 reactions' tops moved by 0.15 eV (13% of their mean distance from the gas's level): 12 were lower by 0.2 to 1.3 eV, and 14 higher by 0.2 to 1.0. So the fastest rate at 250 °C moved over a hundredfold on 17 of 75 faces. Both searches share their potentials and their rules for sites, and can miss the same path.", "Outside the rates, energies are electronic ones, extrapolated to no smearing, with no zero-point, thermal or entropy terms and no spin–orbit coupling. They hold for this slab and coverage, and the slab's size wasn't varied for this case.", "These are calculated steps on ideal slabs, and no forecast of whether or where a film grows, even where the methods agree. A rule that we built on such steps called 22 of 50 published cases of selective deposition rightly (44%), where always saying “no selectivity” gets 25.", "The SiO₂ slab isn't in its lowest form. The values here count from the slab as it was prepared, unless they say otherwise."], "doubts": ["This is one patch of 1.5 nm² of one glass, whose sites differ from each other and from other patches'. It has strained small rings, and hollows about 5 Å deep."], "on_the_full_layer": {"the_layer_alone": {"room_above_the_roomiest_site_Å": 3.2, "gap_eV": {"r²SCAN+rVV10": 5.7, "HSE06-D3(BJ)": 6.59}, "band_edges_from_the_vacuum_eV": {"r²SCAN+rVV10": {"highest_filled": -6.93, "lowest_empty": -1.22}, "HSE06-D3(BJ)": {"highest_filled": -7.57, "lowest_empty": -0.97}}, "dipole_e_Å": 0.06}, "binding": {"doubts": ["Some of these results are doubtful; see the notes after them."], "value": {"quantity": "adsorption energy of the whole precursor, which is negative where it binds", "eV": {"r²SCAN+rVV10": -0.6, "HSE06-D3(BJ)": -0.68, "optB88-vdW": -0.89, "rev-vdW-DF2": -0.56, "ωB97M-V": -0.7}, "agreement": "The slab's 5 methods with dispersion agree on the sign, and span 0.33 eV, or 55% of r²SCAN+rVV10's value."}, "held_by": "no bond or hydrogen bond, going by distances", "shortest_distances_Å": {"its H to an inhibitor's H": 2.21}, "height_of_its_Ni_above_the_undisturbed_layer's_highest_heavy_atom_Å": 2.6, "bader_charge_of_the_bound_molecule_e": 0.0, "notes_on_the_results": {"doubts": ["The bound precursor comes within 2.6 Å of its periodic image, so its energy includes that contact."]}}, "reactions": [{"sort": "exchange of its dmap with the face's O–H", "equation": "O–H* + Ni(dmap)₂ → O–Ni(dmap)* + Hdmap"}, {"sort": "an attack across the Si–O bond that anchors the inhibitor", "equation": "O–[C₃H₉Si]* + Ni(dmap)₂ → O–Ni(dmap)* + [C₃H₉Si]dmap"}], "rates": {"celsius": [150, 250, 350], "gas_pressure_Pa": 10, "log10_collisions_with_a_site_per_second": [4.2, 4.2, 4.1], "the_whole_molecule": {"vibrations": "estimated", "entropy_of_adsorption_J_per_mol_K_at_250_C_and_1_bar": -212, "desorption": {"log10_rate_constant_per_second": {"r²SCAN+rVV10": ["at once", "at once", "at once"], "rev-vdW-DF2": ["at once", "at once", "at once"], "optB88-vdW": [9.7, 11.5, 12.7], "HSE06-D3(BJ)": [12.2, "at once", "at once"], "ωB97M-V": [12.0, "at once", "at once"]}}, "log10_share_of_sites_taken_if_it_did_not_react": {"r²SCAN+rVV10": [-9.0, -10.2, -11.0], "rev-vdW-DF2": [-9.5, -10.6, -11.3], "optB88-vdW": [-5.5, -7.4, -8.6], "HSE06-D3(BJ)": [-8.0, -9.4, -10.3], "ωB97M-V": [-7.8, -9.2, -10.1], "spread": [4.0, 3.2, 2.7]}}, "reactions": [{"equation": "O–H* + Ni(dmap)₂ → O–Ni(dmap)* + Hdmap"}, {"equation": "O–[C₃H₉Si]* + Ni(dmap)₂ → O–Ni(dmap)* + [C₃H₉Si]dmap, where the inhibitor's group is in square brackets", "vibrations": "estimated", "over_its_transition_state_from_the_bound_molecule": {"log10_prefactor_per_second_at_250_C": 12.0, "arrhenius_activation_energy_eV_at_250_C": {"r²SCAN+rVV10": 2.64, "rev-vdW-DF2": 2.95, "optB88-vdW": 2.74, "HSE06-D3(BJ)": 2.77, "ωB97M-V": 2.24}, "log10_rate_constant_per_second": {"r²SCAN+rVV10": [-19.4, -13.4, -9.3], "rev-vdW-DF2": [-23.1, -16.4, -11.8], "optB88-vdW": [-20.6, -14.3, -10.1], "HSE06-D3(BJ)": [-20.9, -14.6, -10.4], "ωB97M-V": [-14.6, -9.5, -6.1], "spread": [8.5, 6.9, 5.7]}}, "log10_reverse_rate_constant_per_second": {"r²SCAN+rVV10": [4.9, 6.4, 7.4], "rev-vdW-DF2": [4.4, 6.0, 7.1], "optB88-vdW": [4.5, 6.0, 7.1], "HSE06-D3(BJ)": [3.9, 5.6, 6.7], "ωB97M-V": [5.7, 7.0, 7.9], "spread": [1.8, 1.4, 1.2]}, "log10_chance_that_a_colliding_molecule_reacts_before_it_leaves": {"r²SCAN+rVV10": [-32.6, -27.8, -24.4], "rev-vdW-DF2": [-36.8, -31.1, -27.2], "optB88-vdW": [-30.3, -25.9, -22.8], "HSE06-D3(BJ)": [-33.1, -28.2, -24.8], "ωB97M-V": [-26.6, -22.9, -20.3], "spread": [10.2, 8.2, 6.9]}, "log10_rate_per_site_per_second_if_it_were_the_only_reaction": {"r²SCAN+rVV10": [-28.4, -23.6, -20.3], "rev-vdW-DF2": [-32.6, -27.0, -23.1], "optB88-vdW": [-26.1, -21.7, -18.7], "HSE06-D3(BJ)": [-28.9, -24.0, -20.6], "ωB97M-V": [-22.4, -18.7, -16.2], "spread": [10.2, 8.3, 6.9]}}]}}, "on_the_layer_with_one_molecule_missing": {"the_layer_alone": {"room_above_the_roomiest_site_Å": 4.3, "gap_eV": {"r²SCAN+rVV10": 5.64, "HSE06-D3(BJ)": 6.53}, "band_edges_from_the_vacuum_eV": {"r²SCAN+rVV10": {"highest_filled": -7.07, "lowest_empty": -1.43}, "HSE06-D3(BJ)": {"highest_filled": -7.71, "lowest_empty": -1.18}}, "dipole_e_Å": -0.1}, "binding": {"value": {"quantity": "adsorption energy of the whole precursor, which is negative where it binds", "eV": {"r²SCAN+rVV10": -0.94, "HSE06-D3(BJ)": -0.97, "optB88-vdW": -1.22, "rev-vdW-DF2": -0.79, "ωB97M-V": -1.06}, "agreement": "The slab's 5 methods with dispersion agree on the sign, and span 0.43 eV, or 46% of r²SCAN+rVV10's value."}, "held_by": "hydrogen bonding of its O to the face's H", "shortest_distances_Å": {"its O to the face's H": 1.52}, "height_of_its_Ni_above_the_undisturbed_layer's_highest_heavy_atom_Å": 1.3, "bader_charge_of_the_bound_molecule_e": 0.08}, "reactions": [{"sort": "exchange of its dmap with the face's O–H", "equation": "O–H* + Ni(dmap)₂ → O–Ni(dmap)* + Hdmap"}, {"sort": "an attack across the Si–O bond that anchors the inhibitor", "equation": "O–[C₃H₉Si]* + Ni(dmap)₂ → O–Ni(dmap)* + [C₃H₉Si]dmap"}], "rates": {"celsius": [150, 250, 350], "gas_pressure_Pa": 10, "log10_collisions_with_a_site_per_second": [4.2, 4.2, 4.1], "the_whole_molecule": {"vibrations": "estimated", "entropy_of_adsorption_J_per_mol_K_at_250_C_and_1_bar": -212, "desorption": {"log10_prefactor_per_second_at_250_C": 19.0, "arrhenius_activation_energy_eV_at_250_C": {"r²SCAN+rVV10": 0.82, "rev-vdW-DF2": 0.68, "optB88-vdW": 1.1, "HSE06-D3(BJ)": 0.86, "ωB97M-V": 0.94}, "log10_rate_constant_per_second": {"r²SCAN+rVV10": [9.2, 11.1, 12.3], "rev-vdW-DF2": [10.9, 12.5, "at once"], "optB88-vdW": [5.8, 8.4, 10.1], "HSE06-D3(BJ)": [8.8, 10.8, 12.1], "ωB97M-V": [7.7, 9.9, 11.3], "spread": [5.1, 4.1, null]}}, "log10_share_of_sites_taken_if_it_did_not_react": {"r²SCAN+rVV10": [-5.0, -6.9, -8.2], "rev-vdW-DF2": [-6.7, -8.3, -9.4], "optB88-vdW": [-1.6, -4.2, -5.9], "HSE06-D3(BJ)": [-4.6, -6.6, -7.9], "ωB97M-V": [-3.5, -5.8, -7.2], "spread": [5.1, 4.1, 3.5]}}, "reactions": [{"equation": "O–H* + Ni(dmap)₂ → O–Ni(dmap)* + Hdmap"}, {"equation": "O–[C₃H₉Si]* + Ni(dmap)₂ → O–Ni(dmap)* + [C₃H₉Si]dmap, where the inhibitor's group is in square brackets", "vibrations": "estimated", "over_its_transition_state_from_the_bound_molecule": {"log10_prefactor_per_second_at_250_C": 12.6, "log10_rate_constant_per_second": {"r²SCAN+rVV10": [-20.6, -14.3, -10.0], "rev-vdW-DF2": [-22.0, -15.4, -10.9], "optB88-vdW": [-22.0, -15.4, -10.9], "HSE06-D3(BJ)": [-22.6, -15.9, -11.3], "ωB97M-V": [-19.5, -13.3, -9.2], "spread": [3.1, 2.6, 2.1]}}, "log10_rate_per_site_per_second_if_it_were_the_only_reaction": {"r²SCAN+rVV10": [-25.6, -21.2, -18.2], "rev-vdW-DF2": [-28.7, -23.7, -20.3], "optB88-vdW": [-23.6, -19.6, -16.8], "HSE06-D3(BJ)": [-27.1, -22.5, -19.2], "ωB97M-V": [-23.0, -19.1, -16.4], "spread": [5.7, 4.6, 3.9]}}]}}, "run_times": ["annealing of the layer with the learned potential PET-MAD and D3(BJ), 2 runs (137 to 149 atoms): 374 to 556 s each on 16 vCPUs (AMD EPYC).", "search for the precursor's poses on the layer with the learned potential PET-MAD and D3(BJ), 2 runs (176 to 188 atoms): 1,065 to 1,476 s each on 16 vCPUs (AMD EPYC, Intel Xeon).", "search for the precursor's reaction in the layer with the learned potential PET-MAD and D3(BJ), 4 runs (176 to 188 atoms): 3,330 to 3,904 s each on 16 vCPUs (AMD EPYC).", "r²SCAN+rVV10 relaxation of a molecule in the DFT code, with the learned potential PET-MAD choosing the steps, 2 runs (32 to 39 atoms): 109 to 140 s each on 16 vCPUs (Intel Xeon).", "r²SCAN+rVV10 single point of a molecule in the DFT code, with a search for lower electronic states, 2 runs (32 to 39 atoms): 70 to 78 s each on 16 vCPUs (AMD EPYC, Intel Xeon).", "r²SCAN+rVV10 relaxation, with the learned potential PET-MAD choosing the steps, 17 runs (137 to 188 atoms): 31 to 696 s each on 16 vCPUs (AMD EPYC, Intel Xeon).", "anneals by molecular dynamics, and relaxations with a learned potential, and not DFT, 5 runs (176 to 188 atoms): 47 to 127 s each on one shared H100.", "r²SCAN+rVV10 single point, with a search for lower electronic states, 15 runs (137 to 188 atoms): 85 to 890 s each on 16 vCPUs (AMD EPYC, Intel Xeon).", "r²SCAN+rVV10 held relaxation, with the learned potential PET-MAD choosing the steps, 3 runs (176 to 188 atoms): 121 to 227 s each on 16 vCPUs (AMD EPYC, Intel Xeon).", "r²SCAN+rVV10 search for a saddle in the DFT code, with the learned potential PET-MAD choosing the steps, 4 runs (176 to 188 atoms): 114 to 343 s each on 16 vCPUs (AMD EPYC, Intel Xeon).", "search for a free molecule's chelates with the learned potential PET-MAD and D3(BJ), 4 runs (32 atoms): 101 to 113 s each on 8 vCPUs (AMD EPYC).", "r²SCAN+rVV10 relaxation of a molecule in the DFT code, with the learned potential PET-MAD choosing the steps, 2 runs (20 to 32 atoms): 118 to 170 s each on 8 vCPUs (Intel Xeon).", "r²SCAN+rVV10 single point of a molecule in the DFT code, with a search for lower electronic states, 2 runs (20 to 32 atoms): 108 to 119 s each on 8 vCPUs (Intel Xeon).", "rev-vdW-DF2 single point, with a search for lower electronic states, 2 runs (137 to 149 atoms): 55 to 59 s each on 16 vCPUs (AMD EPYC).", "optB88-vdW single point, with a search for lower electronic states, 2 runs (137 to 149 atoms): 60 to 127 s each on 16 vCPUs (Intel Xeon).", "HSE06-D3(BJ) single point, with a search for lower electronic states (149 atoms): 14 s on one H200.", "ωB97M-V single point, with a search for lower electronic states (149 atoms): 26 s on one H200.", "rev-vdW-DF2 single point of a molecule in the DFT code, with a search for lower electronic states, 2 runs (32 to 39 atoms): 21 to 187 s each on 16 vCPUs (AMD EPYC, Intel Xeon).", "optB88-vdW single point of a molecule in the DFT code, with a search for lower electronic states, 2 runs (32 to 39 atoms): 87 to 113 s each on 16 vCPUs (Intel Xeon).", "HSE06-D3(BJ) single point of a molecule in the DFT code, with a search for lower electronic states, 3 runs (32 to 39 atoms): 59 to 344 s each on 16 vCPUs (AMD EPYC, Intel Xeon).", "ωB97M-V single point of a molecule in the DFT code, with a search for lower electronic states, 3 runs (32 to 39 atoms): 115 to 1,740 s each on 16 vCPUs (AMD EPYC, Intel Xeon).", "rev-vdW-DF2 single point of a molecule in the DFT code, with a search for lower electronic states, 2 runs (20 to 32 atoms): 69 to 128 s each on 8 vCPUs (Intel Xeon).", "optB88-vdW single point of a molecule in the DFT code, with a search for lower electronic states, 2 runs (20 to 32 atoms): 63 to 121 s each on 8 vCPUs (Intel Xeon).", "rev-vdW-DF2 single points on 5 structures in the DFT code, with a search for lower electronic states (188 atoms): 428 s on 16 vCPUs (AMD EPYC).", "optB88-vdW single points on 5 structures in the DFT code, with a search for lower electronic states (188 atoms): 1,074 s on 16 vCPUs (Intel Xeon).", "HSE06-D3(BJ) single points on 5 structures in the DFT code, with a search for lower electronic states (188 atoms): 3,036 s on 16 vCPUs (AMD EPYC).", "a run of the DFT code that needed more memory, 2 runs (176 to 188 atoms): 1,341 to 12,595 s each on 16 vCPUs (AMD EPYC, Intel Xeon).", "ωB97M-V single points on 5 structures in the DFT code, with a search for lower electronic states (188 atoms): 7,131 s on 32 vCPUs (Intel Xeon).", "HSE06-D3(BJ) single point, with a search for lower electronic states (137 atoms): 19 s on one H100.", "ωB97M-V single point, with a search for lower electronic states (137 atoms): 30 s on one H100.", "HSE06-D3(BJ) single point of a molecule in the DFT code, with a search for lower electronic states (20 atoms): 110 s on 8 vCPUs (Intel Xeon).", "ωB97M-V single point of a molecule in the DFT code, with a search for lower electronic states (20 atoms): 221 s on 8 vCPUs (Intel Xeon).", "rev-vdW-DF2 single points on 6 structures in the DFT code, with a search for lower electronic states (176 atoms): 730 s on 16 vCPUs (AMD EPYC).", "optB88-vdW single points on 6 structures in the DFT code, with a search for lower electronic states (176 atoms): 1,024 s on 16 vCPUs (Intel Xeon).", "HSE06-D3(BJ) single points on 6 structures in the DFT code, with a search for lower electronic states (176 atoms): 5,086 s on 16 vCPUs (AMD EPYC).", "ωB97M-V single points on 6 structures in the DFT code, with a search for lower electronic states (176 atoms): 7,976 s on 32 vCPUs (AMD EPYC)."]}